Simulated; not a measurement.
{"formula": "CaAgP3O9", "space_group": "P-1", "property": "relaxed structure and formation energy", "method": {"name": "r²SCAN", "program": "dft", "known_error": "On oxides and halides in our tests, it missed measured formation enthalpies by 0.07 eV per atom and volumes by 1% on average. Its competing phases and elements may have used any of our builds. Put on one zero, their energies agreed within 0.13 meV per atom in nine of ten, but about one magnetic run in fifty ended in another state."}, "notes": ["A learned potential took the relaxation's first steps, and DFT finished it. No distortion of lower symmetry was looked for, except any that an order of spins or orbitals brings, so the crystal may be unstable against one.", "The hull is built from a list of measured and predicted phases of these elements, in the same method. Most of those were relaxed by a learned potential and then loosely by DFT, which in a few left the potential's cell as it was.", "In our tests the cohesive energies of 22 transition metals missed by 0.4 eV per atom on average, and a compound carries its elements' errors in proportion.", "A label such as P1 counts that element's sites, in the structure's order.", "The formation energy is relative to fcc Ag, fcc Ca, black P (measured enthalpies usually start from red P or else from white P, which lies higher) and O₂ molecules.", "Our list of phases has no other structure of this formula, so none was compared.", "r²SCAN puts Cu's and Ag's filled d levels too high, so such a compound's gap is typically 0.8 to 1.5 eV too narrow, and can close."], "structure": {"cell": {"a": 6.735, "b": 6.982, "c": 7.732, "alpha": 83.08, "beta": 82.16, "gamma": 83.71}, "sites": [["Ag", "2i", 0.0173, 0.1045, 0.1628], ["Ca", "2i", 0.4929, 0.7713, 0.8655], ["P", "2i", 0.1218, 0.609, 0.2227], ["P", "2i", 0.3223, 0.8277, 0.4448], ["P", "2i", 0.3274, 0.2972, 0.7802], ["O", "2i", 0.1155, 0.3632, 0.7173], ["O", "2i", 0.1776, 0.7566, 0.0712], ["O", "2i", 0.182, 0.4005, 0.2074], ["O", "2i", 0.1953, 0.6648, 0.3975], ["O", "2i", 0.2834, 0.8336, 0.6383], ["O", "2i", 0.2944, 0.009, 0.3242], ["O", "2i", 0.3273, 0.1113, 0.9011], ["O", "2i", 0.4125, 0.4539, 0.8528], ["O", "2i", 0.4483, 0.2641, 0.5917]], "relaxed_in": "r²SCAN", "before_relaxation": {"source": "a guess, made by putting other elements into another crystal's structure, and relaxing or resizing it with learned potentials", "space_group": "P-1", "cell": {"a": 6.779, "b": 7.012, "c": 7.765, "alpha": 83.39, "beta": 81.92, "gamma": 82.75}, "sites": [["Ag", "2i", 0.0199, 0.1266, 0.1714], ["Ca", "2i", 0.4899, 0.7719, 0.8648], ["P", "2i", 0.1217, 0.6187, 0.2211], ["P", "2i", 0.3221, 0.8348, 0.4435], ["P", "2i", 0.3277, 0.2972, 0.782], ["O", "2i", 0.1148, 0.3577, 0.7191], ["O", "2i", 0.1736, 0.7651, 0.07], ["O", "2i", 0.1884, 0.4106, 0.2067], ["O", "2i", 0.1931, 0.6769, 0.3951], ["O", "2i", 0.2844, 0.8396, 0.6367], ["O", "2i", 0.2946, 0.0172, 0.3263], ["O", "2i", 0.3332, 0.1147, 0.9044], ["O", "2i", 0.4061, 0.4583, 0.8508], ["O", "2i", 0.4499, 0.261, 0.5947]]}}, "values": {"formation_energy_eV_per_atom": -2.366, "energy_above_hull_meV_per_atom": 0, "cohesive_energy_eV_per_atom": 5.27, "band_gap_eV": 3.67, "gap_is_direct": false, "least_direct_gap_eV": 3.78, "density_g_per_cm3": 3.59, "volume_Å3_per_atom": 12.71, "magnetic_order": "none", "dimensions_of_bonding": 3, "is_polar": false, "nearest_neighbours_Å": {"P–O": 1.48, "Ca–O": 2.35, "Ag–O": 2.38}, "neighbours": {"Ag": "7 O at 2.38 to 3.03 Å and 1 Ag at 3.11 Å [2 more O at 3.47 to 3.55 Å]", "Ca": "8 O at 2.35 to 2.64 Å", "P1, P2 and P3": "4 O at 1.48 to 1.61 Å", "O1, O4 and O9": "2 P at 1.57 to 1.61 Å (126 to 145° apart)", "O2": "1 P at 1.50 Å, 2 Ag at 2.43 and 2.68 Å and 1 Ca at 2.48 Å", "O3, O5 and O6": "1 P at 1.48 to 1.49 Å, 1 Ca at 2.37 to 2.43 Å and 1 Ag at 2.38 to 2.53 Å", "O7": "1 P at 1.51 Å, 2 Ca at 2.54 and 2.56 Å and 1 Ag at 2.70 Å", "O8": "1 P at 1.49 Å and 2 Ca at 2.35 and 2.64 Å"}, "shortest_distances_of_other_pairs_Å": {"Ag–Ca": 3.47}, "lowest_mixture_of_other_formulas": [{"formula": "CaP2O6", "space_group": "Cc", "share_of_atoms": 0.643, "formation_energy_eV_per_atom": -2.721}, {"formula": "AgPO3", "space_group": "P2_1/c", "share_of_atoms": 0.357, "formation_energy_eV_per_atom": -1.708, "structure_is_from": "the Materials Project"}], "energy_above_that_mixture_meV_per_atom": -7}, "notes_on_the_results": {"notes": ["Through its 7 O, Ag shares faces with 1 Ag and 2 Ca, an edge with 1 Ca, and corners with 1 Ca and 7 P. Through its 8 O, Ca shares faces with 2 Ag, edges with 1 Ag, 2 Ca and 1 P, and corners with 1 Ag and 6 P. Through its 4 O, P1 shares corners with 3 Ag, 2 Ca and 2 P (P–O–P 136 to 145°). Through its 4 O, P2 shares corners with 2 Ag, 2 Ca and 2 P (P–O–P 126 to 136°). Through its 4 O, P3 shares an edge with 1 Ca, and corners with 2 Ag, 2 Ca and 2 P (P–O–P 126 to 145°).", "No moments survive from a start with parallel spins.", "The band gap is indirect, from the zone-boundary point k = (0, 0.5, 0.5) to Γ. The least direct gap lies at Γ. Here k is in the reciprocal axes of the conventional cell."]}, "run_times": {"relaxation_and_ground_state": ["The learned potential PET-MAD, first guess at the structure, which DFT may not use (28 atoms): 17 s on 4 vCPUs (AMD EPYC).", "r²SCAN single point, 2 runs (28 atoms): 12 s (36 k-points, spin-polarised) and 17 s (120 k-points) on 16 vCPUs (AMD EPYC).", "r²SCAN relaxation (28 atoms, 36 k-points, 8 steps): 17 s on 16 vCPUs (AMD EPYC).", "r²SCAN single point with band energies, 3 runs (28 atoms, 36 k-points): from 9 s (bands at 15 k-points) to 24 s (bands at 131 k-points) on 16 vCPUs (AMD EPYC), summing to 44 s.", "Together these used 25 vCPU-minutes."]}}